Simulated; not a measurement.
{"formula": "Mg8Ir2Sn", "space_group": "Immm", "property": "electric field gradients and quadrupole couplings", "method": {"name": "r²SCAN", "program": "dft", "known_error": "These runs use's own PAW data, which differ from the ground state's."}, "notes": ["The gradients are for atoms at rest. Vzz is the tensor's principal value of largest size. A coupling is the size of eQVzz/h, for the isotope's tabulated quadrupole moment Q (Stone, IAEA, INDC(NDS)-0833, 2021). A site's number counts its element's sites in the structure's order.", "Spin–orbit coupling is left out, which can move the gradients at and beside Ir and Sn. In our tests it moved some heavy elements' by next to nothing, and Bi's in Bi₂Se₃ by over half."], "caution": "Some of these results are doubtful; see the notes after them.", "values": {"sites": {"Mg1": {"Vzz_1e21_V_per_m2": -2.3, "asymmetry": 0.58, "isotope": "25Mg", "quadrupole_coupling_size_MHz": 11.1, "highest_NQR_line_MHz": 3.14}, "Mg2": {"Vzz_1e21_V_per_m2": 0.52, "asymmetry": 0.6, "isotope": "25Mg", "quadrupole_coupling_size_MHz": 2.48, "highest_NQR_line_MHz": 0.702}, "Mg3": {"Vzz_1e21_V_per_m2": 1.17, "asymmetry": 0.47, "isotope": "25Mg", "quadrupole_coupling_size_MHz": 5.63, "highest_NQR_line_MHz": 1.62}, "Ir": {"Vzz_1e21_V_per_m2": -9.82, "asymmetry": 0.26, "Vzz_axis": "along c", "isotope": "191Ir", "quadrupole_coupling_size_MHz": 194, "highest_NQR_line_MHz": 97.9}, "Sn": {"Vzz_1e21_V_per_m2": 8.47, "asymmetry": 0.67}}}, "structure": {"cell": {"a": 4.422, "b": 6.945, "c": 13.638}, "sites": [["Mg", "4g", 0, 0.3065, 0], ["Mg", "4i", 0, 0, 0.1651], ["Mg", "8l", 0, 0.2175, 0.3366], ["Ir", "4j", 0.5, 0, 0.3169], ["Sn", "2b", 0, 0.5, 0.5]], "relaxed_in": "r²SCAN", "starting_structure": "a calculated one from the Alexandria database"}, "ground_state": {"method": "r²SCAN", "program": "dft", "energy_above_hull_meV_per_atom": 48, "magnetic_order": "none"}, "notes_on_the_results": {"notes": ["By Löwdin's projections in the DFT code, Ir's d orbitals hold 8.83 electrons, and dxy + dx²−y² − (dxz + dyz)/2 − dz² is −0.02, with z along the axis of Vzz. These counts move charge from anions to cations, so they compare only between sites with like neighbours, and to about 0.03 electron. A positive imbalance makes Vzz more positive, but uneven p orbitals, which aren't counted, often outweigh it.", "The gradient at Ir is less sure than the known error says.", "At Mg1, Mg2, Mg3 and Sn, a coarser mesh of k-points may change the gradient by up to a quarter, or by 0.04 × 10²¹ V/m² where it is small."]}, "run_times": {"this_property": ["r²SCAN single point with electric field gradients (11 atoms, 960 k-points): 3.0 min on 4 vCPUs (Intel Xeon).", "r²SCAN single point with electric field gradients on a coarser k-mesh as a check (11 atoms, 432 k-points): 27 s on 4 vCPUs (Intel Xeon).", "r²SCAN single point (11 atoms, 432 k-points): 18 s on 4 vCPUs (AMD EPYC).", "Together these used 15 vCPU-minutes."]}}